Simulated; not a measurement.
{"formula": "Ca2PdF6", "space_group": "P4_2/mnm", "property": "electric field gradients and quadrupole couplings", "method": {"name": "r²SCAN", "program": "dft", "known_error": "In our tests on 74 crystals, none a known magnet or with a U, 83 quadrupole couplings lay typically 10% from the measured ones, but small ones can be far off, and in four salts with nearly degenerate d orbitals Fe's Mössbauer splittings were mostly 1.6 to 3 times too large."}, "notes": ["The gradients are for atoms at rest. Vzz is the tensor's principal value of largest size. A coupling is the size of eQVzz/h, for the isotope's tabulated quadrupole moment Q (Stone, IAEA, INDC(NDS)-0833, 2021). A site's number counts its element's sites in the structure's order.", "The gradients are those of the magnetic state, whose order, uneven filling of the orbitals or slight distortion can give a site a gradient or an asymmetry that the structure's symmetry forbids. Where it makes a site's atoms differ, the largest is given. An NQR line leaves out the hyperfine field of that order, which would split it.", "The remaining notes are on the crystal's structure and ground state.", "r²SCAN can choose the wrong magnetic order, or give one to a crystal that really has none."], "caution": "The crystal's structure or ground state is in some doubt; see the notes after the results.", "values": {"sites": {"Ca": {"Vzz_1e21_V_per_m2": 2.49, "asymmetry": 0.37, "Vzz_axis": "at right angles to c", "isotope": "43Ca", "quadrupole_coupling_size_MHz": 2.45, "highest_NQR_line_MHz": 0.518}, "Pd": {"Vzz_1e21_V_per_m2": null}, "F1": {"Vzz_1e21_V_per_m2": 7.17, "asymmetry": 0.42}, "F2": {"Vzz_1e21_V_per_m2": 6.55, "asymmetry": 0.35}}}, "structure": {"cell": {"a": 5.111, "c": 10.52}, "sites": [["Ca", "4e", 0, 0, 0.334], ["Pd", "2a", 0, 0, 0], ["F", "4f", 0.3013, 0.3013, 0], ["F", "8j", 0.3096, 0.3096, 0.337]], "relaxed_in": "r²SCAN", "starting_structure": "a calculated one from the Alexandria database"}, "ground_state": {"method": "r²SCAN", "program": "dft", "energy_above_hull_meV_per_atom": 69, "magnetic_order": "antiferromagnetic"}, "notes_on_the_results": {"notes": ["In 10²¹ V/m², Vzz comes out as −2.58 (asymmetry 0.31) at Pd. That isn't given as a value, since it's what is left of large parts that cancel, on which our codes have disagreed.", "The remaining notes are on the crystal's structure and ground state.", "Another structure of this formula, one built by analogy with a form of Ba₂PdF₆, in space group Cmce, lies 59 meV per atom below the crystal.", "Without a U, the gap in r²SCAN of a compound with moments on an open d shell can be several times too narrow."]}, "run_times": {"this_property": ["r²SCAN single point with electric field gradients (36 atoms, 72 k-points, spin-polarised): 59 s on 16 vCPUs (AMD EPYC)."]}}